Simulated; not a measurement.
{"formula": "Y3CuGeS7", "space_group": "P6_3", "property": "spontaneous polarisation and its reversal", "method": {"name": "r²SCAN, by the Berry phase along a path from a relaxed non-polar structure, at 0 K", "program": "The DFT code, with our own scripts for that structure, the path, the branch and the barrier", "known_error": "No measurement tests this route's polarisation, but those of 22 ferroelectric phases were typically 28% from the measured ones in our tests."}, "notes": ["The polarisation by this route is the change from the reference, a non-polar structure halfway to the reversed crystal, on the one branch that the Berry phase follows over 7 points of a path from there to the crystal, which are interpolated and not relaxed. It is the charge that this route carries, and one that moves other atoms, or turns whole molecules, can give another size or the opposite sign.", "The reference was relaxed with its symmetry held, and is given with its own axes, origin and order of sites.", "The ideal field comes from the path's steepest slope of the energy against the polarisation, with the whole crystal turning over at once. Real crystals switch at far lower fields, by moving the walls between domains, if they don't break down first.", "Of four far references that were found, DFT was given only the two that a learned potential, PET-OMat, chose after relaxing each itself. No value here is the potential's.", "The remaining notes are on the crystal's structure and ground state.", "r²SCAN puts Cu's and Ag's filled d levels too high, so such a compound's gap is typically 0.6 to 1.1 eV too narrow, and can close."], "caution": "Some of these results are doubtful; see the notes after them.", "structure": {"cell": {"a": 9.844, "c": 5.855}, "sites": [["Y", "6c", 0.1359, 0.3582, 0], ["Cu", "2a", 0, 0, 0.0673], ["Ge", "2b", "1/3", "2/3", 0.4185], ["S", "2b", "1/3", "2/3", 0.7929], ["S", "6c", 0.0987, 0.577, 0.2593], ["S", "6c", 0.1013, 0.2581, 0.5462]], "relaxed_in": "r²SCAN", "starting_structure": "a calculated one from the Materials Project"}, "values": {"spontaneous_polarisation_μC_per_cm2": null, "switching_barrier_upper_bound_meV_per_atom": 320, "polar_well_depth_upper_bound_meV_per_atom": 249, "ideal_switching_field_upper_bound_MV_per_cm": 288, "polarisation_by_this_route_μC_per_cm2": 28.7, "its_components_along_the_axes_μC_per_cm2": {"c": -28.7}, "quanta_between_branches_μC_per_cm2": {"c": 19.1}, "shifts_along_the_polarisation_Å": {"Y": 0.18, "Cu": -0.22, "Ge": 0.65, "S1": 0.09, "S2": 0.07, "S3": -0.1}, "reference_band_gap_eV": 0.31, "reference_energy_above_the_crystal_meV_per_atom": 249, "reference_structure": {"space_group": "P-1", "cell": {"a": 6.415, "b": 9.339, "c": 9.948, "alpha": 114.97, "beta": 98.34, "gamma": 98.04}, "sites": [["Y", "2i", 0.2191, 0.806, 0.0884], ["Y", "2i", 0.3271, 0.2929, 0.6106], ["Y", "2i", 0.3513, 0.2514, 0.1973], ["Cu", "2i", 0.3343, 0.4722, 0.0392], ["Ge", "2i", 0.1935, 0.9484, 0.6993], ["S", "1a", 0, 0, 0], ["S", "1b", 0, 0, 0.5], ["S", "1d", 0.5, 0, 0], ["S", "1h", 0.5, 0.5, 0.5], ["S", "2i", 0.0292, 0.2843, 0.3679], ["S", "2i", 0.2026, 0.2145, 0.8459], ["S", "2i", 0.2489, 0.6353, 0.2468], ["S", "2i", 0.3158, 0.5716, 0.8533], ["S", "2i", 0.4734, 0.0688, 0.3523]]}}, "ground_state": {"method": "r²SCAN", "program": "dft", "energy_above_hull_meV_per_atom": 0, "magnetic_order": "none"}, "notes_on_the_results": {"notes": ["The polarisation is given as this route's and not as the crystal's, since a path with a barrier of over 300 meV per atom doesn't show that a field could reverse the crystal.", "The shifts of the crystal's sites run from the reference to the crystal, and are measured from the mean of the S atoms. The largest shift in any direction is 1.67 Å, of Ge.", "The path has a hump, 50% of the way from the crystal to the reference. It may be far smaller or absent on a better path, and another route could be easier. Without the hump, the barrier would be the reference's own height.", "The path has a gap at every point that was calculated.", "The search went on to far references, which take a large shear, or a shift of over 1.2 Å for some atom or 0.56 Å as a root mean square. Their paths' values are printed only for comparison, since a real crystal may well not switch by so long a route.", "A far one, in space group P6_322, lies 305 meV per atom above the crystal. Its unrelaxed path's barrier is 305 meV per atom, and it carries 9.4 μC/cm².", "A far one, in space group P6_3/m, lies 330 meV per atom above the crystal. Its unrelaxed path's barrier is 330 meV per atom, and it carries 38.1 μC/cm²."]}, "run_times": {"this_property": ["r²SCAN relaxation, 7 runs (24 atoms): from 9 s (54 k-points, 3 steps) to 60 s (24 k-points, 29 steps) on 16 vCPUs (AMD EPYC), summing to 2.6 min.", "r²SCAN single point, 2 runs (24 atoms): 8 s (112 k-points) and 20 s (96 k-points) on 16 vCPUs (AMD EPYC).", "r²SCAN single point with band energies, 6 runs (24 atoms): from 11 s (54 k-points, bands at 24 k-points) to 32 s (45 k-points, bands at 185 k-points) on 16 vCPUs (AMD EPYC), summing to 2.0 min.", "r²SCAN single point with band energies (24 atoms, 54 k-points, bands at 3 k-points): 40 s on 4 vCPUs (AMD EPYC).", "r²SCAN single point with Berry-phase polarisation, 6 runs (24 atoms, 80 k-points): 1.8 to 3.3 min each on 16 vCPUs, summing to 13 min.", "r²SCAN single point with Berry-phase polarisation, 22 runs (24 atoms): from 86 s (80 k-points) to 2.7 min (54 k-points) on 4 vCPUs (AMD EPYC), summing to 50 min.", "The learned potential PET-OMat, screening of polarisation-switching paths (24 atoms, 4 paths): 23 s on 4 vCPUs (AMD EPYC).", "Together these used 8.1 vCPU-hours."]}}